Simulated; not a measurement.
{"formula": "SrBrF", "space_group": "P4/nmm", "property": "orbital make-up of the electronic states", "method": {"name": "r²SCAN, with Löwdin's projections of the states", "program": "our DFT code", "known_error": "In our tests on 61 crystals, our DFT code and VASP agreed within 0.05 eV on a centre and 1 point on a share nine times in ten, but another choice of orbitals often changes a share by 10 to 60% of itself, and typically moves a centre by 0.1 eV, or by 0.3 for an early metal's d and 0.7 for a metal's p."}, "notes": ["Our DFT code projects the states on free atoms' orbitals, made orthogonal by Löwdin's method, and our own script averages over energy, so counts and shares are approximate.", "A shell's centre is the mean energy of the middle 80% of its filled states, over all its element's atoms, and its marks are the means around their 10% and 90% points. Its count includes its share of the bonds, so a formally empty shell has one too.", "What a shell has below the lowest energy that is counted, as in the 2s bands of N, O and F, is left out, so its count can be short.", "Energies are from the valence-band top, and states are counted down to −12 eV. A shell may have gaps between its marks, so its centre is a mean and needn't be a level. Weight in a distant band can pull a mark far out, and the centre too.", "The shares of the highest filled and the lowest empty state are means over any states that are degenerate with them. Those within 0.3 eV can differ, since a flatter band nearby can outweigh that state.", "The rest of the states lies in shells that aren't named, such as most elements' outer s, or in no orbital, as between the atoms. Most metals' empty p shells aren't projected on, so their neighbours' counts and shares take in part of that weight.", "The empty d shell of Sr is projected on for the shares, and not for the counts.", "The d shell of Sr is wide enough to take in part of the neighbours' states, so its weight in the filled states can be too high.", "These states are calculated without spin–orbit coupling, which would split Br 4p.", "The remaining notes are on the crystal's structure and ground state.", "The gap of a halide in r²SCAN is typically 25 to 35% too narrow, by our tests."], "values": {"filled_shells": {"Br 4p": {"electrons_per_atom": 5.7, "centre_eV": -0.85, "lower_mark_eV": -1.9, "upper_mark_eV": -0.2}, "F 2p": {"electrons_per_atom": 5.8, "centre_eV": -3.2, "lower_mark_eV": -3.7, "upper_mark_eV": -2.5}}, "shares_within_0.3_eV_of_the_valence_band_top_percent": {"Br 4p": 90, "Sr 4d": 4, "F 2p": 4, "the rest": 1}, "shares_within_0.3_eV_of_the_conduction_band_bottom_percent": {"Sr 4d": 74, "Br 4p": 1, "the rest": 25}, "shares_of_the_highest_filled_state_percent": {"Br 4p": 95, "Sr 4d": 2, "F 2p": 2, "the rest": 1}, "shares_of_the_lowest_empty_state_percent": {"Sr 4d": 80, "the rest": 20}}, "structure": {"origin_choice": 2, "cell": {"a": 4.218, "c": 7.408}, "sites": [["Sr", "2c", 0.25, 0.25, 0.1836], ["Br", "2c", 0.25, 0.25, 0.65], ["F", "2a", 0.75, 0.25, 0]], "relaxed_in": "r²SCAN", "starting_structure": "a calculated one from the Materials Project"}, "ground_state": {"method": "r²SCAN", "program": "our DFT code", "energy_above_hull_meV_per_atom": 0, "magnetic_order": "none"}, "run_times": {"this_property": ["Our DFT code, r²SCAN single point with density of states, 2 runs (6 atoms, 144 k-points, 1,352-point k-mesh for the density of states): 9 s each on 4 vCPUs (AMD EPYC).", "Of these, the runs added for the analysis of the shells (methods run: r²SCAN) used 36 vCPU-seconds.", "Of these, the runs added for the analysis of the band edges (methods run: r²SCAN) used 36 vCPU-seconds.", "A calculation may also rest on runs that weren't added for it."]}}